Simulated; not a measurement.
{"formula": "KTaB2O6", "space_group": "Pmn2_1", "property": "Seebeck coefficient against doping and temperature", "of": {"carriers": "electrons"}, "method": {"name": "Boltzmann equation at a constant relaxation time, on HSE06's bands with spin–orbit coupling, as our own script fitted them to its levels and r²SCAN's", "program": "The DFT code and BoltzTraP2 26.3.1", "known_error": "In our only tests with gaps over 1 eV in r²SCAN, on three oxides and TiCoSb, whose gaps reach 2.2 eV, it fell short of all 14 measured coefficients, typically by a third. Our checks add no k-points between the lines that a note describes, so a value can occasionally be off by several times what they show, above all where many bands cross near an edge, as in a supercell."}, "notes": ["Each mass is that of one parabolic band with as many electrons and the same conductivity or Seebeck coefficient.", "The values without an axis are for grains of all orientations side by side.", "While one sign of carrier conducts, the coefficient depends on how the relaxation time changes with energy, and not on its length. The second set of values has scattering in proportion to the density of states, which in doped crystals missed measurements by more, nearly always falling short, and sometimes had the wrong sign.", "Doping only moves the Fermi level in the static crystal's bands, which is crude at 10²¹ per cm³. Phonon drag and polarons are left out, and whether the crystal can be so doped or so heated isn't calculated.", "The remaining notes are on the crystal's structure and ground state.", "In a wide-gap oxide of Ti, V, Nb, Ta, Mo or W, the gap in r²SCAN is typically 0 to 15% below the measured edge of absorption, by our tests."], "structure": {"cell": {"a": 7.429, "b": 3.91, "c": 9.285}, "sites": [["K", "2a", 0, 0.0279, 0], ["Ta", "2a", 0, 0.3125, 0.3923], ["B", "4b", 0.1661, 0.5156, 0.6808], ["O", "2a", 0, 0.5433, 0.7513], ["O", "2a", 0, 0.8414, 0.3929], ["O", "4b", 0.1833, 0.3617, 0.5509], ["O", "4b", 0.191, 0.3407, 0.2478]], "relaxed_in": "r²SCAN", "starting_structure": "a calculated one from the Materials Project"}, "values": {"net_doping_per_cm3": [1e+18, 1e+19, 1e+20, 1e+21], "seebeck_coefficient_microvolt_per_K": {"300 K": [-538, -341, -162, -57], "600 K": [-644, -447, -256, -101], "900 K": [-704, -506, -312, -137]}, "seebeck_coefficient_with_scattering_by_density_of_states_microvolt_per_K": {"300 K": [-483, -287, -106, -47], "600 K": [-576, -378, -190, -74], "900 K": [-640, -442, -251, -101]}, "seebeck_coefficient_by_axis_microvolt_per_K": {"a": {"300 K": [-527, -330, -148, -38], "600 K": [-616, -418, -226, -71], "900 K": [-668, -469, -274, -102]}, "b": {"300 K": [-544, -347, -169, -61], "600 K": [-656, -458, -267, -108], "900 K": [-716, -518, -323, -145]}, "c": {"300 K": [-529, -332, -150, -45], "600 K": [-624, -426, -235, -85], "900 K": [-680, -482, -287, -115]}}, "conductivity_over_relaxation_time_1e18_per_ohm_m_s": {"300 K": [0.025, 0.25, 2.4, 20], "600 K": [0.023, 0.23, 2.2, 20], "900 K": [0.022, 0.22, 2.1, 20]}, "conductivity_over_relaxation_time_by_axis_1e18_per_ohm_m_s": {"a": {"300 K": [0.012, 0.12, 1.1, 6.2], "600 K": [0.0094, 0.094, 0.89, 5.9], "900 K": [0.0076, 0.076, 0.73, 5.4]}, "b": {"300 K": [0.047, 0.47, 4.7, 46], "600 K": [0.047, 0.47, 4.6, 46], "900 K": [0.046, 0.46, 4.6, 46]}, "c": {"300 K": [0.015, 0.15, 1.4, 9.1], "600 K": [0.013, 0.12, 1.2, 8.8], "900 K": [0.011, 0.11, 1.0, 8.3]}}, "fermi_level_above_the_conduction_band_bottom_eV": {"300 K": [-0.09, -0.03, 0.04, 0.21], "600 K": [-0.25, -0.13, 0.0, 0.2], "900 K": [-0.43, -0.25, -0.07, 0.18]}, "conductivity_mass_in_electron_masses": {"300 K": [1.1, 1.1, 1.2, 1.4], "600 K": [1.2, 1.2, 1.3, 1.4], "900 K": [1.3, 1.3, 1.3, 1.4]}, "seebeck_mass_in_electron_masses": {"300 K": [1.4, 1.4, 1.5, 1.9], "600 K": [1.6, 1.6, 1.7, 1.8], "900 K": [1.7, 1.7, 1.7, 1.8]}, "highest_power_factor_over_relaxation_time_1e10_W_per_m_K2_s": {"300 K": 7.4, "600 K": 22, "900 K": 38}, "doping_at_that_power_factor_per_cm3": {"300 K": 6e+20, "600 K": 6e+20, "900 K": 9e+20}, "seebeck_coefficient_at_that_power_factor_microvolt_per_K": {"300 K": -78, "600 K": -128, "900 K": -142}, "with_a_coefficient_of_at_least_100_microvolt_per_K": {"highest_power_factor_over_relaxation_time_1e10_W_per_m_K2_s": {"300 K": 7.1}, "doping_at_that_power_factor_per_cm3": {"300 K": 3e+20}, "seebeck_coefficient_at_that_power_factor_microvolt_per_K": {"300 K": -101}}, "gap_of_these_bands_eV": 5.23}, "ground_state": {"method": "r²SCAN", "program": "dft", "energy_above_hull_meV_per_atom": 13, "magnetic_order": "none"}, "notes_on_the_results": {"notes": ["The bands are r²SCAN's, corrected by a fit to HSE06's own levels at 39 k-points. Near the edges the fit misses a point that is left out of it by about 5 meV, on average.", "The bands have a gap of 5.23 eV, against a gap of 4.17 eV in r²SCAN with spin–orbit coupling.", "Within 0.3 eV of their bottom, the conduction bands have minima at Γ (one valley), at the zone-boundary point k = (0.5, 0, 0.5) (one valley, in one spin–orbit branch, 0.14 eV higher) and at the zone-boundary point k = (0.5, 0, 0.5) (one valley, 0.17 eV higher). Here k is in the reciprocal axes of the conventional cell. Valleys with a barrier of under 15 meV between them count as one. Where the coupling parts the spins, a valley that is named for a point may lie beside it. Where two bands cross, the interpolation can make the crossing look like a valley.", "The sums count the calculated bands' states within 1.2 eV of the band edges, with BoltzTraP2's limit on the Fermi function's argument (fd._FD_XMAX) set to 60. For the second set, our script finds the mean squared velocity at each energy in bins of 0.005 meV, on up to eight randomly shifted k-meshes.", "BoltzTraP2 interpolated the bands from 737 k-points that symmetry leaves distinct, and misses further points near the edges by about 1 meV. The crystal's lattice planes lie up to 9.3 Å apart, so each k-point near a band edge was put on a line of 12 across the zone, at right angles to those planes. As a check, the sums were repeated with lines of half as many, and with a Fourier series that is smoother from one line to the next, each time with other random shifts. That changes the given tables of Seebeck coefficients and conductivities by 3% or less, with a coefficient's size taken as at least 86 μV/K and at most 500.", "The highest power factor is sought among the dopings of 10¹⁷ to 10²¹ per cm³ that give the coefficient the carriers' own sign, and leave the Fermi level within 0.5 eV of the gap. At 300 K its coefficient is under 100 μV/K in size, so the carriers' own conduction of heat would leave a poor thermoelectric."]}, "run_times": {"this_property": ["r²SCAN+SOC single point with band energies, 7 runs (20 atoms, 40 k-points): from 13 s (bands at 1 k-point) to 51 s (bands at 84 k-points) on 16 vCPUs (AMD EPYC), summing to 4.1 min.", "Gaussian-process model of a hybrid's correction to the bands, 3 runs: 2 to 3 s each on 4 vCPUs (AMD EPYC), summing to 7 s.", "HSE06+SOC single point with band energies, 2 runs (20 atoms, 20 k-points, light settings): 2.4 min (bands at 12 k-points) and 3.6 min (bands at 18 k-points) on 16 vCPUs (AMD EPYC).", "r²SCAN+SOC single point with band energies, 5 runs (20 atoms, 40 k-points): from 2.1 min (bands at 91 k-points) to 4.7 min (bands at 92 k-points) on 16 vCPUs (Intel Xeon), summing to 16 min.", "BoltzTraP2, band interpolation and Boltzmann transport, 3 runs (20 atoms, 30 bands): from 43 s (555 irreducible k-points) to 50 s (737 irreducible k-points) on 4 vCPUs (AMD EPYC), summing to 2.3 min.", "BoltzTraP2, band interpolation and search for valleys (20 atoms, 30 bands, 287 irreducible k-points): 4 s on 4 vCPUs (AMD EPYC).", "Together these used 7.1 vCPU-hours."]}}